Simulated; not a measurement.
{"formula": "Bi(SH)S", "space_group": "Pnma", "property": "orbital make-up of the electronic states", "method": {"name": "r²SCAN+rVV10, with Löwdin's projections of the states", "program": "our DFT code", "known_error": "In our tests on 61 crystals, our DFT code and VASP agreed within 0.05 eV on a centre and 1 point on a share nine times in ten, but another choice of orbitals often changes a share by 10 to 60% of itself, and typically moves a centre by 0.1 eV, or by 0.3 for an early metal's d and 0.7 for a metal's p."}, "notes": ["Our DFT code projects the states on free atoms' orbitals, made orthogonal by Löwdin's method, and our own script averages over energy, so counts and shares are approximate.", "A shell's centre is the mean energy of the middle 80% of its filled states, over all its element's atoms, and its marks are the means around their 10% and 90% points. Its count includes its share of the bonds, so a formally empty shell has one too.", "Energies are from the valence-band top, and states are counted down to −12 eV, or −17 for Bi 6s, Bi 6p and S 3p. A shell may have gaps between its marks, so its centre is a mean and needn't be a level. Weight in a distant band can pull a mark far out, and the centre too.", "The shares of the highest filled and the lowest empty state are means over any states that are degenerate with them. Those within 0.3 eV can differ, since a flatter band nearby can outweigh that state.", "The rest of the states lies in shells that aren't named, such as most elements' outer s, or in no orbital, as between the atoms.", "These states are calculated without spin–orbit coupling, which would split Bi 6p.", "The remaining notes are on the crystal's structure and ground state.", "Without spin–orbit coupling, the gap in r²SCAN+rVV10 of a compound of Pb, Bi or Po can be far wider than the real one, as it is in PbTe and Bi₂Te₃.", "With spin–orbit coupling a gap in r²SCAN+rVV10 is usually too narrow, so it needn't be nearer the real one than the gap without."], "values": {"filled_shells": {"Bi 6s": {"electrons_per_atom": 1.9, "centre_eV": -9.67, "lower_mark_eV": -13.4, "upper_mark_eV": -3.1}, "Bi 6p": {"electrons_per_atom": 2.2, "centre_eV": null, "lower_mark_eV": null, "upper_mark_eV": -1.6}, "H 1s": {"electrons_per_atom": 0.5, "centre_eV": -4.96, "lower_mark_eV": -6.4, "upper_mark_eV": -3.3}, "S 3p": {"electrons_per_atom": 4.6, "centre_eV": -2.21, "lower_mark_eV": -5.4, "upper_mark_eV": -0.6}}, "shares_within_0.3_eV_of_the_valence_band_top_percent": {"S 3p": 85, "Bi 6s": 10, "Bi 6p": 3, "the rest": 2}, "shares_within_0.3_eV_of_the_conduction_band_bottom_percent": {"Bi 6p": 67, "S 3p": 14, "Bi 6s": 1, "H 1s": 1, "the rest": 16}, "shares_of_the_highest_filled_state_percent": {"S 3p": 86, "Bi 6s": 10, "Bi 6p": 3, "the rest": 1}, "shares_of_the_lowest_empty_state_percent": {"Bi 6p": 70, "S 3p": 10, "Bi 6s": 1, "H 1s": 1, "the rest": 18}}, "structure": {"cell": {"a": 7.361, "b": 4.002, "c": 11.406}, "sites": [["Bi", "4c", 0.1251, 0.25, 0.128], ["H", "4c", 0.422, 0.25, 0.858], ["S", "4c", 0.0479, 0.25, 0.7281], ["S", "4c", 0.3005, 0.25, 0.4652]], "relaxed_in": "r²SCAN+rVV10", "starting_structure": "a guess, made by putting other elements into another crystal's structure, and relaxing or resizing it with learned potentials"}, "ground_state": {"method": "r²SCAN+rVV10", "program": "our DFT code", "energy_above_hull_meV_per_atom": 0, "magnetic_order": "none"}, "notes_on_the_results": {"notes": ["Part of Bi 6p lies far down, among the s bands, which pull its lower mark down to −11.5 eV, and can pull its centre too, which comes out at −3.83 eV, so neither is given as a value."]}, "run_times": {"this_property": ["Our DFT code, r²SCAN+rVV10 single point with density of states (16 atoms, 72 k-points, 560-point k-mesh for the density of states): 23 s on 16 vCPUs (Intel Xeon)."]}}